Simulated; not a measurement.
{"formula": "Hf6CrSi2", "space_group": "P-62m", "property": "magnetic moments under pressure", "method": {"name": "r²SCAN, from cells of slightly less and more volume with the shape and atoms relaxed, at 0 K", "program": "dft", "known_error": "In our tests of r²SCAN on three strongly magnetic metals, the net moment's fall with pressure was within 12% of the measured one in two of them, but three times too small in YFe₂, and in 29 crystals whose d ln m/d ln V was 1 or more, another meta-GGA found no magnetic order in half, and typically differed by a factor of two in the rest."}, "notes": ["The values leave out spin–orbit coupling.", "The remaining notes are on the crystal's structure and ground state.", "r²SCAN puts the magnetic metals Cr, Fe and Co too low in energy beside many of their compounds, so one that has been made can seem unstable, most of all where that element is among its competing phases.", "r²SCAN can give a metal moments that are too large, or that the real one lacks, and can choose the wrong order."], "caution": "The crystal's structure or ground state is in some doubt; see the notes after the results.", "values": {"log_moment_slope_with_log_volume": 3.35, "hydrostatic_bulk_modulus_GPa": 122}, "structure": {"cell": {"a": 7.357, "c": 3.659}, "sites": [["Hf", "3f", 0.4068, 0, 0], ["Hf", "3g", 0.7448, 0, 0.5], ["Cr", "1a", 0, 0, 0], ["Si", "2d", "1/3", "2/3", 0.5]], "relaxed_in": "r²SCAN", "starting_structure": "a guess, made by putting other elements into a known structure and scaling its cell"}, "ground_state": {"method": "r²SCAN", "program": "dft", "energy_above_hull_meV_per_atom": 145, "magnetic_order": "antiferromagnetic"}, "notes_on_the_results": {"notes": ["With 2% less and more volume (steps of 0.02 in ln V), and the shape and atoms relaxed, in the same magnetic order, the pressure changes by +2.52 and −2.36 GPa, which is a bulk modulus of 122 GPa. Each 1% of volume changes a by 0.28% and c by 0.44%.", "The integral of the spin density's size, which is 0.44 μB per atom, changes by −6.94% when squeezed and by +6.45% when stretched, so d ln m/d ln V is 3.35.", "The remaining notes are on the crystal's structure and ground state.", "A non-collinear magnetic order, of which none was calculated, is likely to be lower."]}, "run_times": {"this_property": ["r²SCAN relaxation in a fixed cell, 6 runs (18 atoms, 245 k-points, spin-polarised): from 81 s (1 step) to 5.9 min (4 steps) on 16 vCPUs, summing to 27 min."]}}